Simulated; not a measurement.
{"formula": "SrSnSb", "space_group": "P4/nmm", "property": "relaxed structure and formation energy", "method": {"name": "r²SCAN+rVV10", "program": "dft"}, "notes": ["A learned potential took the relaxation's first steps, and DFT finished it. No distortion of lower symmetry was looked for, except any that an order of spins or orbitals brings, so the crystal may be unstable against one.", "The values with spin–orbit coupling rest on a further run, with no atom moved. All the others leave it out.", "The hull is built from a list of measured and predicted phases of these elements, in the same method. Most of those were relaxed by a learned potential and then loosely by DFT, which in a few left the potential's cell as it was.", "The states at the Fermi level are averaged over about 0.1 eV.", "The formation energy is relative to fcc Sr (ferromagnetic in r²SCAN+rVV10, unlike the real metal; the moments lower that metal by about 8 meV per Sr atom), grey Sn and rhombohedral Sb.", "Our list of phases has no other structure of this formula, so none was compared."], "values": {"formation_energy_eV_per_atom": -0.718, "energy_above_hull_meV_per_atom": 68, "cohesive_energy_eV_per_atom": 3.45, "band_gap_eV": 0.0, "states_at_fermi_level_per_eV_per_atom": 0.32, "unenhanced_sommerfeld_coefficient_mJ_per_K2_per_mol_of_atoms": 0.76, "density_g_per_cm3": 5.32, "volume_Å3_per_atom": 34.11, "magnetic_order": "none", "formation_energy_with_spin_orbit_eV_per_atom": -0.721, "band_gap_with_spin_orbit_eV": 0.0, "states_at_fermi_level_with_spin_orbit_per_eV_per_atom": 0.34, "dimensions_of_bonding": 3, "is_polar": false, "nearest_neighbours_Å": {"Sn–Sb": 2.75, "Sr–Sb": 3.28}, "neighbours": {"Sr": "5 Sb (4 at 3.28 and 1 at 3.36 Å) and 1 Sn at 3.42 Å", "Sn": "1 Sb at 2.75 Å, 4 Sn at 3.37 Å and 1 Sr at 3.42 Å", "Sb": "1 Sn at 2.75 Å and 5 Sr (4 at 3.28 and 1 at 3.36 Å)"}, "lowest_mixture_of_other_formulas": [{"formula": "Sr14Sn3Sb12", "space_group": "R3", "share_of_atoms": 0.403, "formation_energy_eV_per_atom": -1.116, "structure_is_by_analogy": true}, {"formula": "Sr5Sn2Sb6", "space_group": "Pbam", "share_of_atoms": 0.361, "formation_energy_eV_per_atom": -0.931, "structure_is_by_analogy": true}, {"formula": "Sn", "share_of_atoms": 0.236}], "energy_above_that_mixture_meV_per_atom": 68}, "structure": {"origin_choice": 2, "cell": {"a": 4.636, "c": 9.524}, "sites": [["Sr", "2c", 0.25, 0.25, 0.1824], ["Sn", "2c", 0.25, 0.25, 0.5411], ["Sb", "2c", 0.25, 0.25, 0.83]], "relaxed_in": "r²SCAN+rVV10", "before_relaxation": {"source": "a calculated one from the Alexandria database", "space_group": "P4/nmm", "origin_choice": 2, "cell": {"a": 4.673, "c": 9.639}, "sites": [["Sr", "2c", 0.25, 0.25, 0.1838], ["Sn", "2c", 0.25, 0.25, 0.5425], ["Sb", "2c", 0.25, 0.25, 0.8321]]}}, "notes_on_the_results": {"notes": ["The relaxed crystal is itself among the listed phases, one built by analogy with a form of SrSnP.", "No moments survive from a start with parallel spins."], "on_the_method": {"known_error": "On compounds with a large volume per atom in our tests, it missed measured formation enthalpies by 0.06 eV per atom and volumes by 1.7% on average. Its competing phases and elements may have used any of our builds. Put on one zero, their energies agreed within 0.13 meV per atom in nine of ten, but about one magnetic run in fifty ended in another state."}}, "run_times": {"relaxation_and_ground_state": ["The learned potential PET-MAD, first guess at the structure, which DFT may not use (6 atoms): 17 s on 4 vCPUs (AMD EPYC).", "r²SCAN+rVV10 single point, 4 runs (6 atoms): from 6 s (192 k-points, light settings) to 13 s (432 k-points) on 4 vCPUs (AMD EPYC), summing to 39 s.", "r²SCAN+rVV10 relaxation (6 atoms, 192 k-points, 6 steps): 16 s on 4 vCPUs (AMD EPYC).", "r²SCAN+rVV10 single point with band energies (6 atoms, 216 k-points, bands at 121 k-points): 6 s on 16 vCPUs (AMD EPYC).", "r²SCAN+rVV10 single point with density of states (6 atoms, 147 k-points, 1,176-point k-mesh for the density of states): 14 s on 4 vCPUs (AMD EPYC).", "r²SCAN+rVV10+SOC single point with density of states (6 atoms, 147 k-points, 1,176-point k-mesh for the density of states): 18 s on 16 vCPUs (AMD EPYC).", "Together these used 12 vCPU-minutes."]}}